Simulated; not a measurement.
{"formula": "Zn2TiO4", "space_group": "P4_322", "property": "barrier to an ion's migration", "of": {"ion": "O", "charge": -2, "mechanism": "vacancy", "path": "the easiest"}, "method": {"name": "HSE06 in a supercell, on paths from nudged elastic bands in the learned potential PET-MAD", "program": "The DFT code, with UPET 0.3.1 and ASE 3.30 for the paths", "known_error": "In our tests on 21 barriers of charged defects in insulators, nearly all of them vacancies, HSE06 missed the measured one by 0.16 eV on average and was too low in 17, where r²SCAN missed by 0.13 eV."}, "notes": ["The barrier is the least energy, above the lowest form of one isolated vacancy, at which the hops that were found join into an endless path. The energy to make the vacancy, its binding to other defects, and zero-point motion are left out.", "The supercell has 56 atoms and repeats every 8.5 Å, with the crystal's lattice held. The vacancy is made by removing O²⁻, against a uniform background charge, so no polaron goes with it. The lattice is r²SCAN's, and HSE06's own could give another barrier. The potential has no notion of charge, so its own energies may be those of another charge.", "The potential's own figures come from structures that the learned potential PET-MAD relaxed and DFT didn't. The potential was trained on r²SCAN, and has no notion of charge.", "HSE06 samples the supercell's whole zone with one special k-point.", "Within one search, any second potential only recalculates the energies, with no atom moved, and its figures aren't given here.", "An element's sites are numbered in the order in which the structure lists them.", "The search follows a limited number of forms and hops, and can miss a lower path.", "Fixed settings of the search for hops, unless a run says otherwise: BFGS relaxes the defect's forms to 0.015 eV/Å or for 150 steps, whichever comes first. Each hop is first relaxed halfway along, in up to 5 of the roomiest ways past the atoms in between. Only hops that may bear on a barrier, and a few more, get a band, by one of those ways. Another way gets one only if its middle lies below that band's top, so a lower way can be missed. A band starts with 5 to 9 images between its ends, and has springs of 1 eV/Å² and the improved tangent. FIRE moves it to 0.3 eV/Å or for 25 steps, and then, with its top image climbing and looser limits for the others, to 0.04 eV/Å or for 80 steps. A band that passes a resting place is split there. A top image that hasn't settled is then moved on its own, by BFGS. A hop is given up if its ends relax to other places, if over 0.12 eV/Å is left on its top image, or if an atom jumps over 2.2 Å between images. In a larger cell BFGS relaxes each form and saddle to 0.01 eV/Å or for 110 steps, with a saddle kept from moving along its band. Any band still running 120 minutes into the search is stopped, and so is any relaxation at 180 minutes.", "Fixed settings of DFT's correction of a hop: it takes up to 10 quasi-Newton steps, which start from the potential's force constants and move no atom over 0.2 Å. They end once the next is predicted to change the energy by under 0.02 eV, or 0.06 after the last that is allowed, and that change is added. A saddle whose first forces reach 0.15 eV/Å (rms) is also tested by a step off it, if any step is left. HSE06 takes its own such steps after the semilocal functional's, from that one's geometry and force constants wherever it has settled the cell.", "The remaining notes are on the crystal's structure and ground state.", "The gap in r²SCAN is typically 20 to 30% too narrow, by our tests."], "caution": "Some of these results are doubtful; see the notes after them.", "structure": {"cell": {"a": 5.999, "c": 8.38}, "sites": [["Zn", "4a", 0, 0.2432, 0], ["Zn", "4c", 0.2534, 0.2534, 0.625], ["Ti", "4b", 0.5, 0.2376, 0], ["O", "8d", 0.0244, 0.2646, 0.2503], ["O", "8d", 0.265, 0.4844, 0.0168]], "relaxed_in": "r²SCAN", "starting_structure": "a measured one from the Crystallography Open Database"}, "values": {"barrier_eV": 0.89, "path_crosses_the_crystal": "along c", "hops_calculated_in_DFT": [{"between": "O1 and O1", "length_Å": 2.82, "direction": "along a", "saddle_above_the_lowest_form_eV": 0.58}, {"between": "O1 and O2", "length_Å": 2.86, "direction": "along ⟨111⟩", "saddle_above_the_lowest_form_eV": 0.84}, {"between": "O2 and O2", "length_Å": 2.6, "direction": "along ⟨111⟩", "saddle_above_the_lowest_form_eV": 0.89}, {"between": "O2 and O2", "length_Å": 2.83, "direction": "in the ac plane", "saddle_above_the_lowest_form_eV": 1.05}, {"between": "O2 and O2", "length_Å": 2.89, "saddle_above_the_lowest_form_eV": 1.17}, {"between": "O1 and O1", "length_Å": 3.08, "saddle_above_the_lowest_form_eV": 1.33}, {"between": "O1 and O2", "length_Å": 2.76, "direction": "along a", "saddle_above_the_lowest_form_eV": 1.37}, {"between": "O1 and O1", "length_Å": 3.18, "direction": "along a", "saddle_above_the_lowest_form_eV": 1.37}], "energy_above_the_lowest_form_eV": {"O1": 0.0, "O2": 0.18}, "neighbours_of_the_moving_ion": {"at_the_limiting_saddle": "2 Ti at 1.80 Å and 4 O at 2.55 Å", "nearest_other_atom_there": "Zn at 2.79 Å", "nearest_Ti_there_had_they_not_moved": "1.54 Å", "nearest_Ti_when_it_is_on_its_lattice_site": "2 at 1.96 to 2.05 Å"}, "by_the_learned_potential_alone": {"barrier_without_size_correction_eV": null, "energies_along_the_limiting_hop_without_size_correction_eV": [0.4, 0.73, 1.19, 1.41, 1.23, 0.77, 0.43], "limiting_hop_bows_by_Å": 0.1}}, "ground_state": {"method": "r²SCAN", "program": "dft", "energy_above_hull_meV_per_atom": 13, "magnetic_order": "none"}, "notes_on_the_results": {"notes": ["As the potential relaxes it in this supercell, without DFT, the vacancy is lowest at O1. It is 0.38 eV higher at O2. As DFT relaxed O1, an atom moved 1.0 Å, so its energy may be another form's.", "The potential, which knows no charge, moves other atoms by over 0.7 Å, so HSE06 also started the charged vacancy without that move. Those atoms ended in about the same places from both starts, which needn't be where the potential has them.", "The barrier isn't corrected for the strain between the defect and its periodic copies, which is often worth 0.1 eV. The potential's correction, from a cell of 280 atoms (15.8 Å), wasn't applied, since the potential misses HSE06's energy for a form or saddle here by over 0.2 eV. By a sum over point charges, the charge's interaction with its copies makes the barrier too high by about 0.6 eV divided by the static permittivity, which wasn't calculated.", "For comparison, r²SCAN by the DFT code puts the limiting saddle 0.95 eV above the same form of the vacancy, in the same supercell, where HSE06 has 0.89.", "On the vacancy as r²SCAN had relaxed it, HSE06 found forces of 0.28 eV/Å (rms), and took 1 step, which moved atoms by up to 0.04 Å. On the saddle as r²SCAN had relaxed it, HSE06 found forces of 0.24 eV/Å (rms), and took 1 step, which moved atoms by up to 0.03 Å.", "Of 22 candidate hops, the potential has a finished band for 9. Those with no finished band include one from O1 to O2, of 2.77 Å along ⟨111⟩, whose roughly relaxed middle lies at 1.93 eV.", "The potential's own barrier has no value, since the vacancy's forms shift against each other by 1.67 eV between supercells of 56 and 280 atoms. Taken as they stand, its energies give 1.41 eV in this supercell."]}, "run_times": {"this_property": ["HSE06 single point, 35 runs: from 21 s to 33 s (both of those: 55 atoms, 1 k-point, charged cell) on 16 vCPUs (AMD EPYC), summing to 15 min.", "r²SCAN single point, 48 runs: from 9 s to 27 s (both of those: 55 atoms, 1 k-point, charged cell) on 4 vCPUs, summing to 12 min.", "The learned potential PET-MAD, relaxations and nudged elastic bands for a vacancy's hops, then single points of the smaller cell in PET-OMat (55 atoms, at least 9 paths, minima and saddles relaxed again with 279 atoms): 12 min on 16 vCPUs (AMD EPYC).", "The learned potential PET-MAD, finite-difference Hessian to precondition DFT's steps, 11 runs (55 atoms): 31 to 57 s each on 4 vCPUs, summing to 8.2 min.", "Together these used 8.7 vCPU-hours."]}}